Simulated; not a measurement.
{"formula": "SrNi3Sn2", "space_group": "P6_3/mmc", "property": "relaxed structure and formation energy", "method": {"name": "r²SCAN", "program": "dft", "known_error": "On alloys and other crystals with few anions or none in our tests, it missed measured formation enthalpies by 0.05 eV per atom and volumes by 1.5% on average. Its competing phases and elements may have used any of our builds. Put on one zero, their energies agreed within 0.13 meV per atom in nine of ten, but about one magnetic run in fifty ended in another state."}, "notes": ["A learned potential took the relaxation's first steps, and DFT finished it. No distortion of lower symmetry was looked for, except any that an order of spins or orbitals brings, so the crystal may be unstable against one.", "The values with spin–orbit coupling rest on a further run, with no atom moved. All the others leave it out.", "The hull is built from a list of measured and predicted phases of these elements, in the same method. Most of those were relaxed by a learned potential and then loosely by DFT, which in a few left the potential's cell as it was.", "In our tests the cohesive energies of 22 transition metals missed by 0.4 eV per atom on average, and a compound carries its elements' errors in proportion.", "The states at the Fermi level are averaged over about 0.1 eV.", "A label such as Ni1 counts that element's sites, in the structure's order.", "The formation energy is relative to fcc Sr (ferromagnetic in r²SCAN, unlike the real metal; the moments lower that metal by about 8 meV per Sr atom), ferromagnetic fcc Ni and grey Sn.", "Our list of phases has no other structure of this formula, so none was compared.", "r²SCAN puts grey tin, the reference for Sn, about 0.1 eV per atom too far below white tin, the metal (against the real difference in Mehl et al., arXiv:2010.07168). So a metal's formation energy can be about 0.1 eV too high for each Sn atom, as our fit to measured intermetallics also finds, with a wide scatter. That changes its energy above the hull only where elemental Sn is a competing phase."], "structure": {"cell": {"a": 4.241, "c": 15.022}, "sites": [["Sr", "2b", 0, 0, 0.25], ["Ni", "2a", 0, 0, 0], ["Ni", "4f", "1/3", "2/3", 0.0684], ["Sn", "4f", "1/3", "2/3", 0.5984]], "relaxed_in": "r²SCAN", "before_relaxation": {"source": "a calculated one from the Alexandria database", "space_group": "P6_3/mmc", "cell": {"a": 4.27, "c": 15.164}, "sites": [["Sr", "2b", 0, 0, 0.25], ["Ni", "2a", 0, 0, 0], ["Ni", "4f", "1/3", "2/3", 0.0656], ["Sn", "4f", "1/3", "2/3", 0.6017]]}}, "values": {"formation_energy_eV_per_atom": -0.308, "energy_above_hull_meV_per_atom": 47, "cohesive_energy_eV_per_atom": 4.02, "band_gap_eV": 0.0, "states_at_fermi_level_per_eV_per_atom": 0.48, "unenhanced_sommerfeld_coefficient_mJ_per_K2_per_mol_of_atoms": 1.13, "density_g_per_cm3": 7.11, "volume_Å3_per_atom": 19.5, "magnetic_order": "none", "formation_energy_with_spin_orbit_eV_per_atom": -0.308, "band_gap_with_spin_orbit_eV": 0.0, "states_at_fermi_level_with_spin_orbit_per_eV_per_atom": 0.48, "dimensions_of_bonding": 3, "is_polar": false, "nearest_neighbours_Å": {"Ni–Sn": 2.49, "Ni–Ni": 2.66, "Sr–Sn": 3.34}, "neighbours": {"Sr": "6 Sn at 3.34 Å and 8 Ni (6 at 3.67 and 2 at 3.76 Å)", "Ni1": "6 Ni at 2.66 Å and 6 Sn at 2.86 Å", "Ni2": "4 Sn (3 at 2.49 and 1 at 2.50 Å), 3 Ni at 2.66 Å and 3 Sr at 3.67 Å [3 more Ni at 3.20 Å]", "Sn": "7 Ni (3 at 2.49, 1 at 2.50 and 3 at 2.86 Å) and 3 Sr at 3.34 Å"}, "shortest_distances_of_other_pairs_Å": {"Sn–Sn": 3.84}, "lowest_mixture_of_other_formulas": [{"formula": "Ni3Sn2", "space_group": "Pnma", "share_of_atoms": 0.417, "formation_energy_eV_per_atom": -0.215, "structure_is_from": "the Materials Project"}, {"formula": "SrSn", "space_group": "Cmcm", "share_of_atoms": 0.333, "formation_energy_eV_per_atom": -0.795, "structure_is_from": "the Materials Project"}, {"formula": "Ni", "share_of_atoms": 0.25}], "energy_above_that_mixture_meV_per_atom": 47}, "notes_on_the_results": {"notes": ["The relaxed crystal is itself among the listed phases, one built by analogy with a form of SrNi₃Ge₂.", "No lower state came from starting with parallel or opposed spins. The first, coarse run had moments, which died in the relaxation."]}, "run_times": {"relaxation_and_ground_state": ["The learned potential PET-OMat, first guess at the structure, which DFT may not use (12 atoms): 7 s on 4 vCPUs (Intel Xeon).", "r²SCAN single point, 8 runs (12 atoms): from 10 s (300 k-points, light settings) to 24 s (243 k-points, spin-polarised, light settings) on 4 vCPUs (AMD EPYC), summing to 2.2 min.", "r²SCAN single point, 4 runs (spin-polarised, light settings): from 8 s (12 atoms, 243 k-points) to 39 s (24 atoms, 162 k-points) on 16 vCPUs (AMD EPYC), summing to 1.9 min.", "r²SCAN relaxation, 2 runs (12 atoms, 243 k-points, spin-polarised, 6 steps): 19 to 21 s each on 16 vCPUs (AMD EPYC).", "r²SCAN single point with band energies (12 atoms, 243 k-points, bands at 108 k-points): 11 s on 16 vCPUs (AMD EPYC).", "r²SCAN single point with density of states (12 atoms, 98 k-points, 784-point k-mesh for the density of states): 21 s on 4 vCPUs (AMD EPYC).", "r²SCAN+SOC single point with density of states (12 atoms, 98 k-points, 784-point k-mesh for the density of states): 26 s on 16 vCPUs (AMD EPYC).", "Together these used 62 vCPU-minutes."]}}